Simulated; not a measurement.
{"formula": "Ca2Ni", "space_group": "C2/m", "property": "relaxed structure and formation energy", "method": {"name": "r²SCAN+rVV10", "program": "dft", "known_error": "On layered crystals in our tests, it missed measured formation enthalpies by 0.08 eV per atom and volumes by 1.9% on average. Its competing phases and elements may have used one too. Put on one zero, their energies agreed within 0.13 meV per atom in nine of ten, but about one magnetic run in fifty ended in another state."}, "notes": ["A learned potential took the relaxation's first steps, and DFT finished it. No distortion of lower symmetry was looked for, except any that an order of spins or orbitals brings, so the crystal may be unstable against one.", "The hull is built from a list of measured and predicted phases of these elements, in the same method. Most of those were relaxed by a learned potential and then loosely by DFT, which in a few left the potential's cell as it was.", "In our tests the cohesive energies of 22 transition metals missed by 0.4 eV per atom on average, and a compound carries its elements' errors in proportion.", "The states at the Fermi level are averaged over about 0.1 eV.", "A label such as Ca1 counts that element's sites, in the structure's order.", "The formation energy is relative to fcc Ca and ferromagnetic fcc Ni."], "caution": "Some of these results are doubtful; see the notes after them.", "values": {"formation_energy_eV_per_atom": -0.056, "energy_above_hull_meV_per_atom": 9, "cohesive_energy_eV_per_atom": 3.17, "band_gap_eV": 0.0, "states_at_fermi_level_per_eV_per_atom": 0.68, "unenhanced_sommerfeld_coefficient_mJ_per_K2_per_mol_of_atoms": 1.6, "density_g_per_cm3": 2.69, "volume_Å3_per_atom": 28.58, "magnetic_order": "ferromagnetic", "kind_of_order_is_decided_in_this_method": false, "net_moment_μB_per_formula_unit": 0.18, "dimensions_of_bonding": 2, "is_polar": false, "nearest_neighbours_Å": {"Ni–Ni": 2.32, "Ca–Ni": 2.85}, "neighbours": {"Ca1": "3 Ni (1 at 2.85 and 2 at 2.93 Å) and 9 Ca at 3.69 to 3.98 Å", "Ca2": "4 Ni (1 at 2.93, 2 at 2.94 and 1 at 3.37 Å) and 9 Ca at 3.59 to 3.98 Å", "Ni": "2 Ni at 2.32 Å (118° apart) and 7 Ca (6 at 2.85 to 2.94 and 1 at 3.37 Å)"}, "lowest_mixture_of_other_formulas": [{"formula": "Ca3Ni2", "space_group": "C2/m", "share_of_atoms": 0.833, "formation_energy_eV_per_atom": -0.078, "structure_is_from": "our own calculations"}, {"formula": "Ca", "share_of_atoms": 0.167}], "energy_above_that_mixture_meV_per_atom": 9}, "structure": {"cell": {"a": 14.822, "b": 3.979, "c": 5.928, "beta": 101.19}, "sites": [["Ca", "4i", 0.0893, 0, 0.2945], ["Ca", "4i", 0.3369, 0, 0.1772], ["Ni", "4i", 0.2632, 0, 0.6019]], "relaxed_in": "r²SCAN+rVV10", "before_relaxation": {"source": "a calculated one from the Open Quantum Materials Database", "space_group": "C2/m", "cell": {"a": 14.742, "b": 4.004, "c": 5.946, "beta": 101.25}, "sites": [["Ca", "4i", 0.0895, 0, 0.2941], ["Ca", "4i", 0.337, 0, 0.177], ["Ni", "4i", 0.2646, 0, 0.6105]]}}, "notes_on_the_results": {"notes": ["The strongest bonds, judged by their lengths, form layers, and the shortest contact between those is Ca–Ca at 3.93 Å.", "Another structure of this formula, one from OQMD in space group Pnma, lies 1 meV per atom above the crystal, which counts as a tie, and has nearly the same volume.", "The magnetic order is undecided, since the lowest states are too close to rank with confidence. DFT often gives a metal weak moments that the real one lacks, so this one's may not be real.", "The Ca–Ca contact of 3.93 Å isn't counted as a bond, but is at most 5% longer than the bonds in Ca metal, so the crystal's bonding may well be three-dimensional after all."]}, "run_times": {"relaxation_and_ground_state": ["The learned potential PET-OMat, first guess at the structure, which DFT may not use (6 atoms): 10 s on 4 vCPUs (Intel Xeon).", "r²SCAN+rVV10 single point, 2 runs (6 atoms): 11 s (200 k-points, light settings) and 23 s (72 k-points, spin-polarised) on 4 vCPUs (AMD EPYC).", "r²SCAN+rVV10 single point, 13 runs: from 9 s (6 atoms, 200 k-points, spin-polarised, light settings) to 30 s (12 atoms, 120 k-points, spin-polarised, light settings) on 16 vCPUs (AMD EPYC), summing to 3.3 min.", "r²SCAN+rVV10 relaxation, 3 runs (6 atoms): from 10 s (240 k-points, 4 steps) to 39 s (240 k-points, spin-polarised, 6 steps) on 16 vCPUs (AMD EPYC), summing to 66 s.", "r²SCAN+rVV10 single point with band energies (6 atoms, 588 k-points, bands at 341 k-points, spin-polarised): 58 s on 16 vCPUs (AMD EPYC).", "Together these used 89 vCPU-minutes."]}}